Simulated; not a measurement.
{"formula": "BaPd5Ga3", "space_group": "Cmcm", "property": "plasma frequency and Fermi velocity", "method": {"name": "r²SCAN", "program": "The DFT code and BoltzTraP2 26.3.1", "known_error": "In our tests on 28 metals, its plasma frequencies missed the measured ones by 13% in the median and were mostly too high, most of all in the magnets Fe and FeSn, at 1.7 and 2.6 times the measured."}, "notes": ["BoltzTraP2 interpolated the bands from 795 irreducible k-points. The sums over the Fermi surface are at 300 K, without spin–orbit coupling. The plasma frequency is Drude's, unscreened. All electrons are taken to have one mean free path λ, which isn't calculated. Correlations that make electrons heavier are left out."], "values": {"plasma_frequency_eV": 3.49, "rms_fermi_velocity_1e5_m_per_s": 4.5, "resistivity_times_mean_free_path_1e-16_ohm_m2": 20.2, "lowest_plasma_frequency_eV": 3.04, "highest_plasma_frequency_eV": 3.75, "resistivity_times_mean_free_path_along_best_axis_1e-16_ohm_m2": 16.2, "resistivity_times_mean_free_path_along_worst_axis_1e-16_ohm_m2": 27.8}, "structure": {"cell": {"a": 4.077, "b": 13.07, "c": 12.778}, "sites": [["Ba", "4c", 0, 0.1725, 0.25], ["Pd", "4a", 0, 0, 0], ["Pd", "8f", 0, 0.1962, 0.5677], ["Pd", "8f", 0, 0.4521, 0.1431], ["Ga", "4c", 0, 0.9026, 0.25], ["Ga", "8f", 0, 0.3805, 0.5365]], "relaxed_in": "r²SCAN", "starting_structure": "a calculated one from the Alexandria database"}, "ground_state": {"method": "r²SCAN", "program": "dft", "energy_above_hull_meV_per_atom": 50, "magnetic_order": "none"}, "notes_on_the_results": {"notes": ["The plasma frequency is 3.75 eV along a, 3.64 along c and 3.04 along b, with a root mean square of 3.49. On their own k-mesh, these sums have 0.44 states per eV and atom at the Fermi level.", "The resistivity times λ is 16.2 × 10⁻¹⁶ Ω m² along a, 19.7 along c and 27.8 along b, with a harmonic mean of 20.2."]}, "run_times": {"this_property": ["r²SCAN single point with band energies, 8 runs (18 atoms, 180 k-points): from 11 s (bands at 54 k-points) to 2.2 min (bands at 320 k-points) on 16 vCPUs, summing to 9.8 min.", "BoltzTraP2, band interpolation and Boltzmann transport, 4 runs (18 atoms, 8 bands): from 2 s (54 irreducible k-points) to 5 s (795 irreducible k-points) on 4 vCPUs (AMD EPYC), summing to 13 s.", "Together these used 2.6 vCPU-hours."]}}